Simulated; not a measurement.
{"formula": "C16H32Cl2Ga2N2O2", "space_group": "P-1", "property": "spin–orbit splittings at the band edges", "method": {"name": "r²SCAN with spin–orbit coupling", "program": "dft", "known_error": "In our tests on 11 semiconductors with no atom heavier than tellurium, r²SCAN's split-off energies were typically 5% under the measured ones (in Carrier and Wei, arXiv:cond-mat/0403409), while its gaps are usually too narrow, and its spin splittings have had only one test against measurement (Sakano et al., arXiv:1205.3005)."}, "notes": ["The bands, and so the gap, were made self-consistent with spin–orbit coupling, with no atom moved.", "The crystal has an inversion, which with time reversal keeps every level twofold, so no band's spins are split.", "Coordinates of k are in the reciprocal axes of the conventional cell.", "The remaining notes are on the crystal's structure and ground state.", "In a crystal of molecules, the gap in r²SCAN+rVV10 was typically 35 to 45% narrower than by G₀W₀ in our tests."], "values": {"r²SCAN_gap_without_the_coupling_eV": 3.09, "r²SCAN_gap_with_the_coupling_eV": 3.09, "valence_top_at": "near k = (0.42, 0, 0.08)", "conduction_bottom_at": "zone-boundary point k = (0.5, 0.5, 0.5)", "valence_spin_splitting_meV": 0, "valence_spin_splitting_coefficient_α_eV_Å": 0, "conduction_spin_splitting_meV": 0, "conduction_spin_splitting_coefficient_α_eV_Å": 0}, "structure": {"cell": {"a": 6.752, "b": 7.148, "c": 11.464, "alpha": 81.4, "beta": 87.57, "gamma": 76.3}, "sites": [["N", "2i", 0.071, 0.2333, 0.439], ["H", "2i", 0.0595, 0.7699, 0.1214], ["H", "2i", 0.0849, 0.8617, 0.4103], ["H", "2i", 0.1374, 0.3417, 0.7211], ["H", "2i", 0.1448, 0.271, 0.0624], ["H", "2i", 0.1739, 0.0181, 0.5769], ["H", "2i", 0.2119, 0.2145, 0.4005], ["H", "2i", 0.1565, 0.839, 0.7532], ["H", "2i", 0.1539, 0.8657, 0.9034], ["H", "2i", 0.2602, 0.5906, 0.0698], ["H", "2i", 0.2778, 0.5609, 0.462], ["H", "2i", 0.3135, 0.7341, 0.1717], ["H", "2i", 0.3515, 0.2625, 0.9606], ["H", "2i", 0.2307, 0.6317, 0.8604], ["H", "2i", 0.2954, 0.0449, 0.0329], ["H", "2i", 0.3426, 0.7006, 0.5617], ["H", "2i", 0.3726, 0.4463, 0.6031], ["Ga", "2i", 0.4822, 0.1857, 0.1745], ["C", "2i", 0.0165, 0.4682, 0.6935], ["C", "2i", 0.0325, 0.0792, 0.528], ["C", "2i", 0.0652, 0.6076, 0.6036], ["C", "2i", 0.1688, 0.5122, 0.2464], ["C", "2i", 0.1997, 0.6616, 0.1462], ["C", "2i", 0.2999, 0.1929, 0.0441], ["C", "2i", 0.2768, 0.5768, 0.5554], ["C", "2i", 0.2371, 0.784, 0.8362], ["O", "2i", 0.3205, 0.3664, 0.2763], ["Cl", "2i", 0.4772, 0.9236, 0.316]], "relaxed_in": "r²SCAN+rVV10", "starting_structure": "a measured one from the Crystallography Open Database"}, "ground_state": {"method": "r²SCAN+rVV10", "program": "dft", "energy_above_hull_meV_per_atom": 143, "magnetic_order": "none"}, "notes_on_the_results": {"notes": ["Without the coupling, neither edge is a threefold level that lies clear of the other bands, so no split-off energy is given.", "The remaining notes are on the crystal's structure and ground state.", "Its volume ends 7% smaller than in the measured structure from which it began. The calculation leaves out thermal and zero-point expansion."]}, "run_times": {"this_property": ["r²SCAN single point, 2 runs (56 atoms): 7 s (18 k-points) and 27 s (90 k-points) on 16 vCPUs (AMD EPYC).", "r²SCAN single point with band energies, 2 runs (56 atoms, 18 k-points): 15 s (bands at 38 k-points) and 19 s (bands at 104 k-points) on 16 vCPUs (AMD EPYC).", "r²SCAN+SOC single point with band energies (56 atoms, 18 k-points, with a search for the band edges over many further k-points): 27 s on 16 vCPUs (AMD EPYC).", "Together these used 25 vCPU-minutes."]}}